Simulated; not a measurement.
{"formula": "Cu2GeO3", "space_group": "Cc", "property": "surface energy and band edges", "of": {"face": "(0 1 0)", "termination": "O, with Cu at 0.28 Å beneath it as cut"}, "method": {"name": "r²SCAN on a slab, with HSE06 for the band edges that are marked so", "program": "dft", "known_error": "In our tests on ten faces, ionisation energies were on average 0.4 eV off in HSE06 and 0.8 in r²SCAN, and up to 1.1 and 1.7 too low (MgO), and seven faces' affinities 0.3 and 0.4 eV off on average, and up to 0.9 and 1.2; the surface energy is untested."}, "notes": ["The slab is bare and stoichiometric. A learned potential (PET-OMat) chose its cut and starting positions, from which r²SCAN relaxed it, with its middle held. A reconstruction may have been missed.", "The remaining notes are on the crystal's structure and ground state.", "r²SCAN binds monovalent Cu in oxides too weakly against divalent Cu and the metal, by about 0.1 eV for each Cu atom in our test against measurement. So it makes Cu₂O unstable against CuO and Cu, though the real one is stable.", "r²SCAN puts Cu's and Ag's filled d levels too high, so such a compound's gap is typically 0.8 to 1.5 eV too narrow, and can close."], "caution": "Some of these results are doubtful; see the notes after them.", "values": {"surface_energy_J_per_m2": 0.15, "ionisation_energy_eV": 4.87, "electron_affinity_eV": 4.54, "ionisation_energy_hse06_eV": 5.85, "electron_affinity_hse06_eV": 4.3, "gap_at_face_eV": 0.34, "tensile_surface_stress_averaged_over_directions_N_per_m": 0.3, "outer_atoms_move_out_from_slab_middle_A": {"O": -0.3}}, "structure": {"cell": {"a": 5.486, "b": 10.647, "c": 5.364, "beta": 107.81}, "sites": [["Cu", "4a", 0, 0.1282, 0], ["Cu", "4a", 0.1721, 0.197, 0.6086], ["Ge", "4a", 0.556, 0.0827, 0.4561], ["O", "4a", 0.1832, 0.4618, 0.2957], ["O", "4a", 0.2072, 0.2769, 0.9268], ["O", "4a", 0.2228, 0.0807, 0.3657]], "relaxed_in": "r²SCAN", "starting_structure": "a calculated one from the Open Quantum Materials Database", "slab": {"atoms": 36, "thickness_A": 16.0, "surface_cell": {"a": 5.36, "b": 5.49, "gamma": 107.8}}}, "ground_state": {"method": "r²SCAN", "program": "dft", "energy_above_hull_meV_per_atom": 182, "magnetic_order": "none"}, "notes_on_the_results": {"notes": ["Relaxing forms new Cu–O bonds of 1.81 Å in place of severed ones.", "It moves O atoms by up to 1.7 Å, so the values are of a face that has rearranged, and may no longer end as it was cut.", "The face is weakly bound and r²SCAN lacks long-range dispersion forces, so its surface energy may be too low.", "The surface stress isn't converged with thickness: a thinner slab gives 0.7 N/m.", "The cut breaks 14.3 Cu–O (1.86 to 2.06 Å) bonds per nm², besides 7.1 Cu–Cu (2.77 Å) contacts, for the two new faces together.", "The remaining notes are on the crystal's structure and ground state.", "The crystal's relaxation moved far from the starting structure.", "Another structure of this formula, one built by analogy in space group P2_12_12_1, lies 12 meV per atom below the crystal."]}, "run_times": {"this_property": ["The learned potential PET-OMat, first guess at the structure, which DFT may not use (12 atoms): 13 s on 4 vCPUs (AMD EPYC).", "The learned potential PET-OMat, screening and relaxations of candidate slabs (at most 128 atoms, 12 faces): 11 min on 16 vCPUs (AMD EPYC).", "r²SCAN relaxation in a fixed cell, 2 runs (25 k-points, cell with vacuum): 27 s (24 atoms, 6 steps) and 45 s (36 atoms, 7 steps) on 16 vCPUs (AMD EPYC).", "r²SCAN single point, 2 runs (36 k-points, cell with vacuum): 19 s (24 atoms) and 45 s (36 atoms) on 16 vCPUs (AMD EPYC).", "r²SCAN single point, 2 runs: 22 s (24 atoms, 9 k-points, cell with vacuum) and 48 s (12 atoms, 252 k-points) on 4 vCPUs (AMD EPYC).", "r²SCAN single point with band energies (36 atoms, 36 k-points, bands at 38 k-points, cell with vacuum): 78 s on 16 vCPUs (AMD EPYC).", "r²SCAN single point with band energies, 2 runs (12 atoms, bands at 1 k-point): 17 s (5×5×5 k-mesh) and 19 s (135 k-points) on 4 vCPUs (AMD EPYC).", "HSE06 single point with band energies (12 atoms, 5×5×5 k-mesh, bands at 1 k-point): 58 s on 16 vCPUs (AMD EPYC).", "HSE06 single point (24 atoms, 9 k-points, cell with vacuum): 38 s on 16 vCPUs (AMD EPYC).", "Together these used 4.6 vCPU-hours."]}}